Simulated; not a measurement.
{"formula": "HfMn4Sn", "space_group": "F-43m", "property": "relaxed structure and formation energy", "method": {"name": "r²SCAN", "program": "dft", "known_error": "On magnetic metals in our tests, it missed measured formation enthalpies by 0.08 eV per atom and volumes by 2% on average. Its competing phases and elements may have used any of our builds. Put on one zero, their energies agreed within 0.13 meV per atom in nine of ten, but about one magnetic run in fifty ended in another state."}, "notes": ["A learned potential took the relaxation's first steps, and DFT finished it. No distortion of lower symmetry was looked for, except any that an order of spins or orbitals brings, so the crystal may be unstable against one.", "The values with spin–orbit coupling rest on a further run, with no atom moved and the spins started along c. All the others leave it out.", "The hull is built from a list of measured and predicted phases of these elements, in the same method. Most of those were relaxed by a learned potential and then loosely by DFT, which in a few left the potential's cell as it was.", "In our tests the cohesive energies of 22 transition metals missed by 0.4 eV per atom on average, and a compound carries its elements' errors in proportion.", "The states at the Fermi level are averaged over about 0.1 eV.", "Our list of phases has no other structure of this formula, so none was compared.", "r²SCAN puts grey tin, the reference for Sn, about 0.1 eV per atom too far below white tin, the metal (against the real difference in Mehl et al., arXiv:2010.07168). So a metal's formation energy can be about 0.1 eV too high for each Sn atom, as our fit to measured intermetallics also finds, with a wide scatter. That changes its energy above the hull only where elemental Sn is a competing phase.", "r²SCAN can give a metal moments that are too large, or that the real one lacks, and can choose the wrong order.", "r²SCAN's large moments on Mn made several metals' volumes over 5% too large in our tests."], "caution": "Some of these results are doubtful; see the notes after them.", "structure": {"cell": {"a": 7.239}, "sites": [["Hf", "4a", 0, 0, 0], ["Mn", "16e", 0.6246, 0.6246, 0.6246], ["Sn", "4c", 0.25, 0.25, 0.25]], "relaxed_in": "r²SCAN", "before_relaxation": {"source": "a calculated one from the Alexandria database", "space_group": "F-43m", "cell": {"a": 6.95}, "sites": [["Hf", "4a", 0, 0, 0], ["Mn", "16e", 0.6239, 0.6239, 0.6239], ["Sn", "4c", 0.25, 0.25, 0.25]]}}, "values": {"formation_energy_eV_per_atom": -0.085, "energy_above_hull_meV_per_atom": 61, "cohesive_energy_eV_per_atom": 3.84, "band_gap_eV": 0.0, "states_at_fermi_level_per_eV_per_atom": 0.68, "unenhanced_sommerfeld_coefficient_mJ_per_K2_per_mol_of_atoms": 1.6, "density_g_per_cm3": 9.05, "volume_Å3_per_atom": 15.81, "magnetic_order": "antiferromagnetic", "kind_of_order_is_decided_in_this_method": true, "net_moment_μB_per_formula_unit": 0.0, "formation_energy_with_spin_orbit_eV_per_atom": -0.085, "band_gap_with_spin_orbit_eV": 0.0, "states_at_fermi_level_with_spin_orbit_per_eV_per_atom": 0.69, "dimensions_of_bonding": 3, "is_polar": false, "nearest_neighbours_Å": {"Mn–Mn": 2.55, "Hf–Mn": 3.0, "Mn–Sn": 3.0}, "neighbours": {"Hf": "12 Mn at 3.00 Å and 4 Sn at 3.13 Å", "Mn": "6 Mn (3 at 2.55 and 3 at 2.57 Å), 3 Sn at 3.00 Å and 3 Hf at 3.00 Å [icosahedron]", "Sn": "12 Mn at 3.00 Å and 4 Hf at 3.13 Å"}, "lowest_mixture_of_other_formulas": [{"formula": "HfMnSn", "space_group": "P-62m", "share_of_atoms": 0.5, "formation_energy_eV_per_atom": -0.293, "structure_is_by_analogy": true}, {"formula": "Mn", "share_of_atoms": 0.5}], "energy_above_that_mixture_meV_per_atom": 61}, "notes_on_the_results": {"notes": ["The formation energy is relative to hcp Hf, antiferromagnetic δ-Mn (lower in r²SCAN than its usual form) and grey Sn.", "In its magnetic order, a distortion strains the crystal by up to 1.1% and shifts atoms by up to 0.03 Å, which is averaged out in the structure that is given."]}, "run_times": {"relaxation_and_ground_state": ["The learned potential PET-OMat, first guess at the structure, which DFT may not use (6 atoms): 9 s on 4 vCPUs (AMD EPYC).", "r²SCAN single point, 5 runs (6 atoms, spin-polarised): from 15 s (5×5×5 k-mesh) to 24 s (8×8×8 k-mesh, light settings) on 4 vCPUs (AMD EPYC), summing to 93 s.", "r²SCAN relaxation, 2 runs (6 atoms, spin-polarised): 18 s (7×7×7 k-mesh, 4 steps) and 32 s (432 k-points, 10 steps) on 4 vCPUs (AMD EPYC).", "r²SCAN relaxation, 3 runs (spin-polarised): from 10 s (6 atoms, 432 k-points, 4 steps) to 27 s (12 atoms, 245 k-points, 7 steps) on 16 vCPUs (AMD EPYC), summing to 50 s.", "r²SCAN single point, 16 runs (spin-polarised): from 8 s (6 atoms, 7×7×7 k-mesh, light settings) to 54 s (12 atoms, 216 k-points, light settings) on 4 vCPUs (AMD EPYC), summing to 6.3 min.", "r²SCAN single point, 2 runs (12 atoms, spin-polarised): 14 s (216 k-points, light settings) and 23 s (490 k-points) on 16 vCPUs (AMD EPYC).", "r²SCAN single point with band energies (12 atoms, 490 k-points, bands at 138 k-points, spin-polarised): 37 s on 16 vCPUs (AMD EPYC).", "r²SCAN single point with density of states (12 atoms, 108 k-points, 864-point k-mesh for the density of states, spin-polarised): 16 s on 16 vCPUs (AMD EPYC).", "r²SCAN+SOC single point with density of states (12 atoms, 108 k-points, 864-point k-mesh for the density of states): 50 s on 16 vCPUs (AMD EPYC).", "Together these used 86 vCPU-minutes."]}}